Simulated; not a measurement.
{"formula": "BeCN2", "space_group": "I-4m2", "property": "point defect", "of": {"defect": "Cu on Be's site"}, "method": {"name": "DD-RSH-CAM supercell at one k-point, with the atoms held where r²SCAN left them after a search in PBEsol, and corrected for its size", "program": "VASP 6.6.1, with our DFT code for the band gap and the permittivities, and pydefect 0.10.1 for the correction", "known_error": "Four deep acceptors' levels were 0.4 to 1.2 eV deeper than measured."}, "notes": ["Charges from +1 to −3 were calculated, in a supercell of 80 atoms whose images lie 9.5 Å apart. There, at one mean-value k-point, away from Γ, VASP relaxed 15 defect structures with PBEsol, and then, with r²SCAN, the best at each charge that the defect held. A relaxation stops, often at its first step in the second functional, once it is predicted to gain under 4 meV more in the first or 8 meV in the second, and that gain is counted. One that runs out of steps may have up to 50 meV left. The size correction (after Kumagai and Oba) uses a static permittivity of 4.4 to 10.4 by axis.", "VASP then ran DD-RSH-CAM on three of the defect's structures and on the perfect cell, with the atoms held. Those are the states that were stable in r²SCAN or might become so, with any other spin that lay lowest in PBEsol but that neither of the two could hold, and the hybrid hasn't tested any other charge. The valence-band top is the perfect cell's highest level, moved by r²SCAN's step from its k-point to the true top, and the gap of 6.5 eV is DD-RSH-CAM's by our DFT code. DD-RSH-CAM's share of exact exchange falls from 100% at short range to 29% at long range, which is the inverse of the crystal's electronic permittivity, and is half way between at 0.3 Å.", "The remaining notes are on the crystal's structure and ground state.", "The gap in r²SCAN is typically 20 to 30% too narrow, by our tests."], "caution": "Some of these results are doubtful; see the notes after them.", "structure": {"cell": {"a": 2.97, "c": 8.571}, "sites": [["Be", "2a", 0, 0, 0], ["C", "2c", 0, 0.5, 0.25], ["N", "4f", 0, 0.5, 0.1076]], "relaxed_in": "r²SCAN", "starting_structure": "a calculated one from the Alexandria database"}, "values": {"stable_charges": null, "transition_levels": null}, "ground_state": {"method": "r²SCAN", "program": "our DFT code", "energy_above_hull_meV_per_atom": 57, "magnetic_order": "none"}, "notes_on_the_results": {"notes": ["Its levels in DD-RSH-CAM aren't settled, since at a charge of +1 a carrier has a wide orbital, which in so small a cell gains up to 0.6 eV too much by exchange with itself.", "Counting from the valence-band top, the study from r²SCAN's energies, in HSE06's gap of 5.0 eV, has (+1/0) at 0.35 eV; (0/−1) at 1.71 eV. That puts (+1/0) 4.65 eV and (0/−1) 3.29 eV below HSE06's conduction-band bottom.", "These further numbers aren't settled. By DD-RSH-CAM's own states, at +1, 0 and −1, (+1/0) lies 0.13 eV above the valence-band top, and (0/−1) lies 3.22 eV above the valence-band top. The energy of so spread a hole depends on the cell. At its one k-point, the perfect crystal's highest filled level lies 0.23 eV below the valence-band top, and the hole gains up to 0.56 eV by exchange with itself.", "The remaining notes are on the crystal's structure and ground state.", "The crystal lies 57 meV per atom above another structure of this formula, one from our own calculations in space group Cmc2_1."]}, "run_times": {"this_property": ["Our DFT code, r²SCAN DFPT permittivity and Born charges with their ground state (4 atoms, 243 k-points, further k-points of its own for the field's response): 7 s on 4 vCPUs (AMD EPYC).", "Our DFT code, RPA@r²SCAN dielectric matrix at one q-point with its ground state (4 atoms, 9 k-points, 339 empty bands, 150 eV screening cutoff): 4 s on 4 vCPUs (Intel Xeon).", "Our DFT code, DD-RSH-CAM single point (4 atoms, 147 k-points): 45 s on 16 vCPUs (Intel Xeon).", "Our DFT code, DD-RSH-CAM's screened stand-in single point with band energies (4 atoms, 147 k-points, bands at 4 k-points): 46 s on 16 vCPUs (Intel Xeon).", "Our DFT code, r²SCAN single point (4 atoms, 243 k-points): 4 s on 4 vCPUs (AMD EPYC).", "Our DFT code, HSE06 single point with band energies (4 atoms, 147 k-points, bands at 4 k-points): 41 s on 16 vCPUs (AMD EPYC).", "Our DFT code, r²SCAN single point with band energies (4 atoms, 512 k-points, bands at 4 k-points): 4 s on 4 vCPUs (AMD EPYC).", "Our DFT code, r²SCAN DFPT Γ-point phonons, permittivity and Born charges with their ground state (4 atoms, 243 k-points, further k-points of its own for the field's response): 11 s on 4 vCPUs (AMD EPYC).", "pydefect, finite-size charge corrections, 17 runs: 3 to 8 s each on 4 vCPUs (AMD EPYC), summing to 1.8 min.", "Its runs, timed or not, include those on the perfect crystal, and the semilocal search for the defect's structures."]}}